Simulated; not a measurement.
{"formula": "BaCuSeF", "space_group": "P4/nmm", "property": "point defect", "of": {"defect": "Ba on Cu's site"}, "method": {"name": "HSE06 supercell at one k-point, with the atoms held where r²SCAN left them after a search in PBEsol, and corrected for its size", "program": "VASP 6.6.1, with our DFT code for the band gap and the permittivities, and pydefect 0.10.1 for the correction", "known_error": "This sort of defect wasn't checked systematically, but donors' levels deeper than 0.1 eV were 0.3 eV from measured ones on average, and anion vacancies' 0.5 eV."}, "notes": ["Charges from +1 to −1 were calculated, in a supercell of 64 atoms whose images lie 11.9 Å apart. There, at one mean-value k-point, away from Γ, VASP relaxed eleven defect structures with PBEsol, and then, with r²SCAN, the best at each charge that the defect held. A relaxation stops, often at its first step in the second functional, once it is predicted to gain under 4 meV more in the first or 8 meV in the second, and that gain is counted. One that runs out of steps may have up to 50 meV left. The size correction (after Kumagai and Oba) uses a static permittivity of 12.3 to 13.3 by axis.", "This Ba has its usual valence at a charge of +1, so at −1 the last electrons may be trapped on the host's atoms beside it. Only the nearest neighbours are listed, so longer bonds may be left out.", "The remaining notes are on the crystal's structure and ground state.", "r²SCAN puts Cu's and Ag's filled d levels too high, so such a compound's gap is typically 0.6 to 1.1 eV too narrow, and can close."], "caution": "Some of these results are doubtful; see the notes after them.", "values": {"host_band_gap_eV": 2.55, "stable_charges": null, "transition_levels": [{"charges": "+1/-1", "above_valence_band_eV": null, "below_conduction_band_eV": null}]}, "structure": {"origin_choice": 2, "cell": {"a": 4.221, "c": 9.17}, "sites": [["Ba", "2c", 0.25, 0.25, 0.3288], ["Cu", "2a", 0.75, 0.25, 0], ["Se", "2c", 0.25, 0.25, 0.8483], ["F", "2b", 0.75, 0.25, 0.5]], "relaxed_in": "r²SCAN", "starting_structure": "a calculated one from the Materials Project"}, "ground_state": {"method": "r²SCAN", "program": "our DFT code", "energy_above_hull_meV_per_atom": 0, "magnetic_order": "none"}, "notes_on_the_results": {"notes": ["VASP then ran HSE06 on two of the defect's structures and on the perfect cell, with the atoms held. Those are the states that were stable in r²SCAN or might become so, and the hybrid hasn't tested any other charge. The valence-band top is the perfect cell's highest level, moved by r²SCAN's step from its k-point to the true top, and the gap of 2.5 eV is HSE06's by our DFT code.", "As the Fermi level rises through the gap, the defect's charge seems to go from +1 to −1. (+1/−1) isn't settled: at a charge of 0, the search for a trapped electron found only one that has at most a quarter of its orbital on any one atom, and whose depth this method can't give. Such a carrier can still be a small polaron that one atom shares with its neighbours. By r²SCAN or r²SCAN+rVV10, with the self-interaction taken out, most that we examined had over two thirds of their orbital on seven atoms. Whatever that state's energy, the charges +1 and −1 cross 2.23 eV above the valence-band top and 0.32 eV below the conduction-band bottom, so the donor level is at least that deep. The charge of −1 may not be stable at all, since the state at a charge of 0 may lie lower.", "Counting from the valence-band top, the study from r²SCAN's energies, in the same gap, has (+1/−1) unsettled at 2.16 eV.", "At a charge of +1, it has 4 Se at 2.89 to 3.02 Å and 4 Cu at 3.27 to 3.45 Å, where Cu had 4 Se at 2.53 Å and 4 Cu at 2.99 Å, and lies 0.4 Å off the site, and 2 Cu atoms have moved 0.7 to 0.8 Å away from the defect's site. At a charge of −1, it has 4 Se at 2.92 to 3.01 Å, 5 Cu at 3.10 to 3.44 Å and 1 Ba at 3.56 Å, where Cu had 4 Se at 2.53 Å, 4 Cu at 2.99 Å and 1 Ba at 3.68 Å, and lies 0.4 Å off the site, and one Se atom has moved 0.9 Å away from the defect's site.", "HSE06 often makes so wide a gap too narrow, by a few tenths of an eV or, in the widest, by over 2 eV, so levels may lie further from one edge or both than is given, and one just inside the true gap may be missed."]}, "run_times": {"this_property": ["Our DFT code, r²SCAN single point (8 atoms, 64 k-points): 8 s on 4 vCPUs (AMD EPYC).", "Our DFT code, HSE06 single point (8 atoms, 64 k-points): 27 s on 16 vCPUs (AMD EPYC).", "Our DFT code, r²SCAN single point with band energies (8 atoms, 128 k-points, bands at 4 k-points): 11 s on 4 vCPUs (AMD EPYC).", "Our DFT code, r²SCAN DFPT Γ-point phonons, permittivity and Born charges with their ground state (8 atoms, 100 k-points, further k-points of its own for the field's response): 45 s on 16 vCPUs (AMD EPYC).", "pydefect, finite-size charge corrections, 18 runs: 2 to 4 s each on 4 vCPUs, summing to 49 s.", "Its runs, timed or not, include those on the perfect crystal, and the semilocal search for the defect's structures."]}}